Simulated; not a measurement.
{"formula": "GaAlAsP", "space_group": "R3m", "property": "orbital make-up of the electronic states", "method": {"name": "r²SCAN, with Löwdin's projections of the states", "program": "our DFT code", "known_error": "In our tests on 61 crystals, our DFT code and VASP agreed within 0.05 eV on a centre and 1 point on a share nine times in ten, but another choice of orbitals often changes a share by 10 to 60% of itself, and typically moves a centre by 0.1 eV, or by 0.3 for an early metal's d and 0.7 for a metal's p."}, "notes": ["Our DFT code projects the states on free atoms' orbitals, made orthogonal by Löwdin's method, and our own script averages over energy, so counts and shares are approximate.", "A shell's centre is the mean energy of the middle 80% of its filled states, over all its element's atoms, and its marks are the means around their 10% and 90% points. Its count includes its share of the bonds, so a formally empty shell has one too.", "Energies are from the valence-band top, and states are counted down to −17 eV. A shell may have gaps between its marks, so its centre is a mean and needn't be a level. Weight in a distant band can pull a mark far out, and the centre too.", "The shares of the highest filled and the lowest empty state are means over any states that are degenerate with them. Those within 0.3 eV can differ, since a flatter band nearby can outweigh that state.", "The rest of the states lies in shells that aren't named, such as most elements' outer s, or in no orbital, as between the atoms.", "The remaining notes are on the crystal's structure and ground state.", "The gap in r²SCAN is typically 20 to 30% too narrow, by our tests."], "values": {"filled_shells": {"Ga 4s": {"electrons_per_atom": 1.0, "centre_eV": -6.94, "lower_mark_eV": -11.5, "upper_mark_eV": -3.7}, "Ga 4p": {"electrons_per_atom": 1.8, "centre_eV": null, "lower_mark_eV": null, "upper_mark_eV": -1.3}, "Al 3p": {"electrons_per_atom": 1.7, "centre_eV": null, "lower_mark_eV": null, "upper_mark_eV": -1.2}, "As 4s": {"electrons_per_atom": 1.4, "centre_eV": -10.79, "lower_mark_eV": -11.8, "upper_mark_eV": -7.1}, "As 4p": {"electrons_per_atom": 3.9, "centre_eV": -2.59, "lower_mark_eV": -5.5, "upper_mark_eV": -0.8}, "P 3p": {"electrons_per_atom": 3.8, "centre_eV": -2.95, "lower_mark_eV": -6.1, "upper_mark_eV": -1.0}}, "shares_within_0.3_eV_of_the_valence_band_top_percent": {"As 4p": 53, "P 3p": 32, "Al 3p": 7, "Ga 4p": 5, "the rest": 2}, "shares_within_0.3_eV_of_the_conduction_band_bottom_percent": {"Ga 4s": 21, "Al 3p": 19, "Ga 4p": 18, "As 4s": 10, "P 3p": 9, "As 4p": 5, "the rest": 18}, "shares_of_the_highest_filled_state_percent": {"As 4p": 60, "P 3p": 29, "Al 3p": 6, "Ga 4p": 3, "the rest": 2}, "shares_of_the_lowest_empty_state_percent": {"Ga 4s": 46, "Ga 4p": 7, "Al 3p": 5, "P 3p": 4, "As 4p": 1, "the rest": 37}}, "structure": {"cell": {"a": 3.937, "c": 19.294}, "sites": [["Ga", "3a", 0, 0, 0], ["Al", "3a", 0, 0, 0.4957], ["As", "3a", 0, 0, 0.8729], ["P", "3a", 0, 0, 0.3728]], "relaxed_in": "r²SCAN", "starting_structure": "a calculated one from the Alexandria database"}, "ground_state": {"method": "r²SCAN", "program": "our DFT code", "energy_above_hull_meV_per_atom": 32, "magnetic_order": "none"}, "notes_on_the_results": {"notes": ["Part of Ga 4p lies far down, among the s bands, which pull its lower mark down to −10.9 eV, and can pull its centre too, which comes out at −4.44 eV, so neither is given as a value.", "Part of Al 3p lies far down, among the s bands, which pull its lower mark down to −11.1 eV, and can pull its centre too, which comes out at −4.53 eV, so neither is given as a value."]}, "run_times": {"this_property": ["Our DFT code, r²SCAN single point with density of states (4 atoms, 8×8×8 k-mesh, 17×17×17 k-mesh for the density of states): 27 s on 4 vCPUs (AMD EPYC)."]}}